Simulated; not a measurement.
{"formula": "ZrCo6Al5", "space_group": "Cmmm", "property": "altermagnetism and spin splitting", "method": {"name": "r²SCAN", "program": "dft", "known_error": "Its classing of a given order agreed with a second analysis for all 137 antiferromagnets in our tests, so it is as sure as the calculated order and structure."}, "notes": ["The remaining notes are on the crystal's structure and ground state.", "r²SCAN puts the magnetic metals Cr, Fe and Co too low in energy beside many of their compounds, so one that has been made can seem unstable, most of all where that element is among its competing phases.", "r²SCAN can give a metal moments that are too large, or that the real one lacks, and can choose the wrong order."], "structure": {"cell": {"a": 4.139, "b": 12.425, "c": 5.738}, "sites": [["Zr", "2a", 0, 0, 0], ["Co", "4l", 0, 0.5, 0.2625], ["Co", "8n", 0, 0.1697, 0.2578], ["Al", "2d", 0, 0, 0.5], ["Al", "4i", 0, 0.3295, 0], ["Al", "4j", 0, 0.3343, 0.5]], "relaxed_in": "r²SCAN", "starting_structure": "a calculated one from the Alexandria database"}, "values": {"is_altermagnet": false, "largest_spin_moment_within_a_sphere_μB": 0.82}, "ground_state": {"method": "r²SCAN", "program": "dft", "energy_above_hull_meV_per_atom": 54, "magnetic_order": "antiferromagnetic"}, "notes_on_the_results": {"notes": ["In the calculated order, spins are opposed in all of the Co1–Co1 pairs at 2.73 Å and in all of the Co2–Co2 pairs at 2.78 Å. An element's sites are numbered as they come in the structure. The real crystal's pattern can be another.", "It isn't an altermagnet, since an inversion takes one spin's atoms to the other's, which makes the two spins' bands the same at every k-point. None of the orders that were searched is one."]}}